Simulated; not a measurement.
{"formula": "SrCu5", "space_group": "F-43m", "property": "plasma frequency and Fermi velocity", "method": {"name": "r²SCAN", "program": "The DFT code and BoltzTraP2 26.3.1", "known_error": "In our tests on 28 metals, its plasma frequencies missed the measured ones by 13% in the median and were mostly too high, most of all in the magnets Fe and FeSn, at 1.7 and 2.6 times the measured."}, "notes": ["BoltzTraP2 interpolated the bands from 3276 irreducible k-points. The sums over the Fermi surface are at 300 K, without spin–orbit coupling. The plasma frequency is Drude's, unscreened. All electrons are taken to have one mean free path λ, which isn't calculated. Correlations that make electrons heavier are left out."], "caution": "The crystal's structure or ground state is in some doubt; see the notes after the results.", "structure": {"cell": {"a": 7.155}, "sites": [["Sr", "4a", 0, 0, 0], ["Cu", "4c", 0.25, 0.25, 0.25], ["Cu", "16e", 0.623, 0.623, 0.623]], "relaxed_in": "r²SCAN", "starting_structure": "a guess, made by putting other elements into a known structure and scaling its cell"}, "values": {"plasma_frequency_eV": 4.47, "rms_fermi_velocity_1e5_m_per_s": 4.82, "resistivity_times_mean_free_path_1e-16_ohm_m2": 14.3}, "ground_state": {"method": "r²SCAN", "program": "dft", "energy_above_hull_meV_per_atom": 140, "magnetic_order": "none"}, "notes_on_the_results": {"notes": ["On their own k-mesh, these sums have 0.50 states per eV and atom at the Fermi level.", "The remaining notes are on the crystal's structure and ground state.", "Another structure of this formula, a measured one (COD 1524108) in space group P6/mmm, lies 139 meV per atom below the crystal."]}, "run_times": {"this_property": ["r²SCAN single point with band energies, 8 runs (6 atoms, 8×8×8 k-mesh): from 14 s (bands at 35 k-points) to 58 s (bands at 320 k-points) on 4 vCPUs (Intel Xeon), summing to 5.2 min.", "r²SCAN single point with band energies, 5 runs (6 atoms, 8×8×8 k-mesh): from 10 s (bands at 511 k-points) to 31 s (bands at 1,240 k-points) on 16 vCPUs, summing to 84 s.", "BoltzTraP2, band interpolation and Boltzmann transport, 5 runs (6 atoms, 4 bands): from 9 s (84 irreducible k-points) to 25 s (1,240 irreducible k-points) on 4 vCPUs (AMD EPYC), summing to 66 s.", "BoltzTraP2, band interpolation and Boltzmann transport (6 atoms, 4 bands, 3,276 irreducible k-points): 1.9 min on 32 vCPUs (Intel Xeon).", "Together these used 1.8 vCPU-hours."]}}